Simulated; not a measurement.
{"formula": "Sr2Zn4Sn3Bi", "space_group": "P-4m2", "property": "optical response and colour of a metal", "method": {"name": "r²SCAN", "program": "dft", "known_error": "In our tests on 21 metals, its reflectance near 633 nm missed the measured one by 4 percentage points in the median, but by 19 to 28 in copper, TiN and AuAl₂, and in an earlier test by 38 in VN."}, "notes": ["The spectrum is that of independent particles, without local fields or spin–orbit coupling. The free electrons' damping isn't calculated, but taken as 0.1 eV. The transitions between bands are smeared by 0.1 eV, and their lifetimes, which would smooth peaks and dips, are left out.", "A reflectance is a flat surface's at normal incidence, and the colour is that of its mirror reflection in daylight. They and ε are means over polarisations. The film is free-standing and has that mean ε, and the sunlight is AM1.5G. The sphere is far smaller than the wavelength, and a value for a range is a mean over photon energy.", "The lowest plasmon is taken as the first energy at which ε₁ rises through zero with an ε₂ under 2, or under 5 if that zero is sharp. The strongest peak of energy loss can lie far higher. Over 8 eV ε₁ often grazes zero, so the plasmon can be many eV wide, and another zero could have counted. Its energy hasn't been tested against measurement.", "The remaining notes are on the crystal's structure and ground state.", "r²SCAN puts grey tin, the reference for Sn, about 0.1 eV per atom too far below white tin, the metal (against the real difference in Mehl et al., arXiv:2010.07168). So a metal's formation energy can be about 0.1 eV too high for each Sn atom, as our fit to measured intermetallics also finds, with a wide scatter. That changes its energy above the hull only where elemental Sn is a competing phase."], "structure": {"cell": {"a": 4.756, "c": 11.163}, "sites": [["Sr", "2g", 0, 0.5, 0.2364], ["Zn", "1a", 0, 0, 0], ["Zn", "1b", 0.5, 0.5, 0], ["Zn", "2g", 0, 0.5, 0.6392], ["Sn", "1c", 0.5, 0.5, 0.5], ["Sn", "2g", 0, 0.5, 0.872], ["Bi", "1d", 0, 0, 0.5]], "relaxed_in": "r²SCAN", "starting_structure": "a calculated one from the Alexandria database"}, "values": {"unscreened_plasma_energy_of_free_electrons_eV": 4.6, "least_unscreened_plasma_energy_over_polarisations_eV": 1.3, "polarisation_of_plasmon_and_onset": "across c", "lowest_plasmon_eV": 12.02, "interband_onset_eV": null, "reflectance_percent": {"450 nm": 58, "550 nm": 59, "633 nm": 56, "650 nm": 55}, "permittivity_at_633_nm": {"ε1": 10, "ε2": 29}, "interband_ε2": {"0.5 eV": 30, "0.75 eV": 21, "1 eV": 16, "1.25 eV": 11, "1.5 eV": 13, "2 eV": 29, "3 eV": 20, "5 eV": 4.9}, "colour_CIELAB": {"L*": 81, "a*": 0, "b*": 0, "C*": 0}, "sunlight_absorbed_by_an_opaque_piece_percent": 42, "daylight_through_a_10_nm_film_percent": 16, "width_of_hyperbolic_range_eV": 0.4, "absorption_of_a_small_sphere_in_water_um2_per_um3": {"400 to 700 nm": 11, "700 to 1350 nm": 5.4}, "mean_interband_ε2_from_800_to_2500_nm": 16}, "ground_state": {"method": "r²SCAN", "program": "dft", "energy_above_hull_meV_per_atom": 56, "magnetic_order": "none"}, "notes_on_the_results": {"notes": ["The free electrons' plasma energy is 4.60 eV (5.6 across c and 1.3 along c). The plasmon is given for light polarised across c, where the crystal conducts best. That polarisation's ε₁ first rises through zero at 1.49 eV, but with an ε₂ of 15 that is too damped to count as a plasmon. The lowest zero that is sharp, or has little loss, is the plasmon at 12.02 eV.", "Up to 8 eV, the mean ε₂ of the transitions between bands has a local peak of 29 at 2.0 eV. For light polarised across c, the ε₂ of the transitions between bands is already over 1 at 0.3 eV, the lowest energy that is looked at, so no onset is given. A clear window, in which it stays under 1 just above the plasmon, is looked for only where the plasmon lies under 5 eV.", "At 633 nm, depending on the polarisation, it reflects 55% across c and 57% along c, a contrast of 2 points.", "Between 0.5 and 5 eV, a small sphere of it in water absorbs with its most prominent peak at 1.39 eV, where its cross-section for each volume is 7.4 μm² per μm³ and ε is −3.1 + 14i for the polarisation that absorbs most. By 5 eV that cross-section has risen further, to 93. The sphere's plasmon needs ε₁ near −3.5 and a small ε₂.", "From 0.76 eV to 1.16 eV the crystal is hyperbolic: ε₁ is negative for one polarisation and positive for another, and in both larger in size than ε₂. The loss matters least at 0.84 eV, where ε is −36 + 27i across c and 14 + 11i along c. Its lower end is set by the positive ε₁, and just beyond it ε is 12 + 13i along c. Its upper end is set by the negative ε₁, and just beyond it ε is −15 + 15i across c."]}, "run_times": {"this_property": ["r²SCAN single point with independent-particle optics (10 atoms, 256 k-points, 128-point k-mesh for the optics, 144 bands, k·p interpolation between the k-points): 91 s on 4 vCPUs (AMD EPYC)."]}}